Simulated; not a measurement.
{"property": "formation energy and charge levels of a defect in a 2D semiconductor or insulator", "host": "monolayer PtSe₂ (1T)", "formula": "PtSe2", "defect": "the atoms of CH₃ on a site of Se", "symbol": "CH₃_Se", "series": ["Groups on a site of Se, in monolayer PtSe₂, with what is put in changing", "Monolayers with CH₃ on the site of an anion, with the host changing"], "method": "Plane-wave PAW DFT in our DFT code, on a free-standing monolayer that repeats only in its plane, with no symmetry and no vibrations. r²SCAN+rVV10 made 81 rough relaxations in a cell of 36 sites at one k-point, from different sites, remade bonds, random moves and net spins, and from the lowest neutral shapes among 120 relaxations in a learned potential. The search had no starts from the learned potential PET-MAD. In 3,051 other cases its starts gave a neutral form over 0.1 eV (4% of a typical gap) below the other first starts' in 1.0%, and such a form of another defect in 2.4%. That test covered only neutral states. r²SCAN+rVV10 relaxed the lowest few at each charge in the main cell of 75 sites at Γ, and HSE06, which has no dispersion here, relaxed the lowest few of those, and each charge's shape at the next. r²SCAN+rVV10 also tried HSE06's lowest. rev-vdW-DF2 relaxed only r²SCAN+rVV10's lowest, or failing that HSE06's. Each of these three functionals has its own lattice, which is held. Forces were brought under 0.025 eV/Å. The charges from −2 to +2 were tried. The screened hybrid is a single point on HSE06's structure. It is r²SCAN with a share of exact exchange that follows the sheet's calculated screening, from 6% at short range to 100% at long range. Spin–orbit coupling is only in the values that name it, which are single points with any moment along the normal. Each listed charge's lowest state in the main cell was tested by our DFT code's search for lower electronic states. A charged cell is corrected to a lone defect by our own form of the dielectric-slab correction (after Komsa and others, Phys. Rev. X 4, 031044), with r²SCAN+rVV10's static polarisabilities and the far atoms' potentials.", "lab_check_and_known_error": "This kind missed its lab check for levels, sites and ionisation energies, and passed it for the type of doping. The levels were measured by tunnelling in Mo and W dichalcogenides on substrates, while these sheets are free, and are themselves uncertain by 0.1 to 0.35 eV. With spin–orbit shifts added, HSE06's one-electron levels missed 21 measured depths by 0.30 eV on average (14% of the gap, against a mark of 10%), mostly by being shallower, and ordered 87% of clearly different pairs rightly. Its charge transition levels missed 12 by 0.29 eV (15%), the screened hybrid's by 0.27 (14%), and both ordered only 55% rightly. HSE06 had the measured type of doping in 24 of 26 cases, and the site, shape or spin in 10 of 14, some of them measured on thicker crystals, and two hosts' ionisation energies missed by 3% on average. Before doubtful measurements were set aside those were 25 of 29, 10 of 15 and, for three hosts, 6%. No formation energy was checked against a measurement. In r²SCAN+rVV10, and mostly in Mo and W dichalcogenides, a cell about twice as large moved formation energies and levels by 0.02 eV on average (under 1% of the mean energy or gap), though a shallow carrier's can move by 0.2. In that functional VASP repeated 49 formation energies to 0.02 eV on average (0.7% of their mean size), and 99 levels to under 0.01 eV (0.3% of the gap). In 59 cases from across this kind, a search with three times the starts found an HSE06 state that was over 0.1 eV lower (4% of a typical gap) at 10 of 195 charges, by up to 0.85 eV, though at none in a Mo or W dichalcogenide.", "definitions": "A defect counts as named while its guests stay near their sites and no other atom leaves its own by most of a bond. Other defects of the same atoms, such as swaps, weren't searched in full. Charge transition levels are thermodynamic, between the lowest shapes and spins found at each charge, and include the weakly screened energy of charging a sheet in vacuum. Of the band gaps, only the screened hybrid's and G₀W₀'s have that energy too, so a level just beyond another method's edge (a negative depth) can be inside a free sheet's gap. The screened hybrid's depths can be a few tenths of an eV too large, as its gap is mostly wider than G₀W₀'s and lacks spin–orbit coupling. A substrate or a dielectric would narrow the gap, and make donors and acceptors shallower. A carrier spreads over the cell if its mean weight on the outer half of the atoms is over 60% of that on all. A charge that is only such a carrier isn't counted, and a method that doesn't hold a charge has no value for its levels. A defect that is positive at mid-gap acts as a donor, and one that is negative as an acceptor, while a neutral one may still be a deep trap. There two charges are given where a level lies within 0.1 eV, and a neutral defect's spread carrier counts as given up. The screening length is 2π times the in-plane polarisability. One-electron levels are Kohn–Sham eigenvalues above that method's valence band, aligned by the far atoms with no charge correction. They're among the ten bands on either side of the last filled one, less those that spread over the cell. Without spin or spin–orbit coupling each holds two electrons. HSE06's solid reservoirs have r²SCAN+rVV10's cells, which are scaled to its own minimum unless they hold layers, chains or molecules. In a limit that is rich in one of the host's elements, the monolayer sets the other's, and no further compound is considered. A method in which the monolayer is unstable against its elements has no such limits. Heights count from the bent sheet, and nearest atoms are in Å from the defect's middle, with z along the normal. Moments are Hirshfeld's. A small v is a vacancy.", "notes": ["HSE06 suits metals poorly, so its formation energies that rest on metallic Pt are less sure, though the levels don't rest on that. In HSE06, r²SCAN+rVV10 and rev-vdW-DF2 that metal has a cohesion of about 4.9, 6.1 and 5.9 eV an atom.", "CH₃_Se(-1) has another spin within 0.05 eV in HSE06, so its spin is undecided.", "CH₃_Se(-1) has opposed moments in HSE06, which favours them, so it may be a broken-symmetry stand-in for the true spin state. Its largest moment is 0.4 μB there, and 0.3 in r²SCAN+rVV10.", "At the charge +2, r²SCAN+rVV10 didn't hold a further hole at the defect.", "In HSE06 the level to the charge -2 lies well inside the conduction band, and isn't listed."], "host_values": {"lattice_constants_Å": {"HSE06": [3.692], "r²SCAN+rVV10": [3.684], "rev-vdW-DF2": [3.719]}, "bonds_in_HSE06_Å": {"Pt–Se": [2.5]}, "band_gap_eV": {"HSE06": 1.98, "screened hybrid": 2.47, "r²SCAN+rVV10": 1.57, "rev-vdW-DF2": 1.3, "r²SCAN+rVV10 with spin–orbit coupling": 1.4, "G₀W₀ from r²SCAN, on HSE06's structure": 2.35}, "valence_band_from_the_vacuum_eV": {"HSE06": -6.13, "screened hybrid": -6.44, "r²SCAN+rVV10": -5.95, "rev-vdW-DF2": -5.86, "r²SCAN+rVV10 with spin–orbit coupling": -5.75}, "static_screening_length_in_r²SCAN+rVV10_Å": 45.9, "formation_energy_eV_per_formula_unit": {"HSE06": -1.55, "r²SCAN+rVV10": -1.06, "rev-vdW-DF2": -0.88}}, "formation_energy_when_neutral_eV": {"from graphite, H₂ gas and solid Se (P3_121)": {"HSE06": 1.97, "r²SCAN+rVV10": 1.91, "rev-vdW-DF2": 1.88}, "on the two limits": "They are lower bounds, since a guest's own compounds with the host's elements may form first, which can raise them by several eV.", "Pt-rich, with C from graphite and H from H₂ gas": {"HSE06": 1.2, "r²SCAN+rVV10": 1.38, "rev-vdW-DF2": 1.44}, "Se-rich, with C from graphite and H from H₂ gas": {"HSE06": 1.97, "r²SCAN+rVV10": 1.91, "rev-vdW-DF2": 1.88}}, "charge_with_the_Fermi_level_at_mid_gap": {"HSE06": "0", "screened hybrid": "0", "r²SCAN+rVV10": "0", "rev-vdW-DF2": "0"}, "charges_stable_within_the_gap": {"HSE06": [1, 0, -1], "screened hybrid": [1, 0, -1]}, "charge_transition_levels": [{"transition": "(+1/0)", "from_the_vacuum_eV": {"HSE06": -5.64, "screened hybrid": -5.65, "r²SCAN+rVV10": -5.62, "rev-vdW-DF2": -5.65, "r²SCAN+rVV10 with spin–orbit coupling": -5.62}, "above_the_valence_band_eV": {"HSE06": 0.5, "screened hybrid": 0.79, "r²SCAN+rVV10": 0.33, "rev-vdW-DF2": 0.21, "r²SCAN+rVV10 with spin–orbit coupling": 0.14}, "below_the_conduction_band_eV": {"HSE06": 1.48, "screened hybrid": 1.68, "r²SCAN+rVV10": 1.25, "rev-vdW-DF2": 1.09, "r²SCAN+rVV10 with spin–orbit coupling": 1.26}}, {"transition": "(0/-1)", "from_the_vacuum_eV": {"HSE06": -4.89, "screened hybrid": -4.89, "r²SCAN+rVV10": -4.81, "rev-vdW-DF2": -4.78, "r²SCAN+rVV10 with spin–orbit coupling": -4.78}, "above_the_valence_band_eV": {"HSE06": 1.24, "screened hybrid": 1.56, "r²SCAN+rVV10": 1.14, "rev-vdW-DF2": 1.08, "r²SCAN+rVV10 with spin–orbit coupling": 0.98}, "below_the_conduction_band_eV": {"HSE06": 0.74, "screened hybrid": 0.92, "r²SCAN+rVV10": 0.43, "rev-vdW-DF2": 0.22, "r²SCAN+rVV10 with spin–orbit coupling": 0.42}}], "agreement_of_the_methods": "HSE06, r²SCAN+rVV10 and rev-vdW-DF2 agree on the sign of the formation energy from the elements, and span 0.09 eV, or 5% of the largest. HSE06, screened hybrid, r²SCAN+rVV10 and rev-vdW-DF2 agree on its charge at mid-gap. From the vacuum, the 4 functionals' (+1/0) levels span 0.03 eV, or 2% of HSE06's gap. From the vacuum, the 4 functionals' (0/-1) levels span 0.11 eV, or 6% of HSE06's gap.", "states": [{"charge": 1, "method": "HSE06", "net_spin_μB": 0, "structure": "One C lies 0.37 Å outwards and 0.69 Å sideways from a site of Se, with 3 H at 1.09 (×2) and 1.11 Å and 1 Pt at 2.10 Å. From it, that site's other neighbours are 2 Pt at 3.11 Å. One H lies 0.36 Å sideways from a site of Se, with 1 C at 1.11 Å. One H lies 0.99 Å outwards and 1.19 Å sideways from a site of Se, with 1 C at 1.09 Å. One H lies 1.00 Å outwards and 1.20 Å sideways from a site of Se, with 1 C at 1.09 Å.", "Bader_charges_e": ["C -0.15", "H -0.07", "H +0.03", "H +0.03"], "one_electron_levels_in_the_gap_eV": {"HSE06": ["1.15: empty, 55% on Se, 37% on Pt, 6% on H", "1.37: empty, 56% on Se, 39% on Pt, 5% on H"], "r²SCAN+rVV10 with spin–orbit coupling": ["0.55 (×2): empty", "0.78 (×2): empty"]}, "charge_correction_eV": 0.73, "nearest_atoms": ["C -0.18 0.10 1.74", "H 0.73 -0.44 1.40", "H 0.17 0.93 2.36", "H -0.73 -0.59 2.37", "Pt -1.43 0.83 0.22", "Pt 0.43 -2.41 0.02", "Pt 2.31 0.84 0.02", "Se -3.34 -0.23 1.39", "Se -1.47 3.02 1.39", "Se 2.28 2.93 1.35", "Se -1.39 -3.43 1.35", "Se 2.26 -1.30 -1.27", "Se 0.39 1.85 -1.16", "Se -1.40 -1.26 -1.16", "Se 2.28 -3.44 1.33", "Se 4.12 -0.25 1.33", "Pt 0.41 4.02 0.07", "Pt -3.27 -2.36 0.07"]}, {"charge": 0, "method": "HSE06", "net_spin_μB": 1, "structure": "One C lies 0.40 Å outwards and 0.76 Å sideways from a site of Se, with 3 H at 1.09 Å and 1 Pt at 2.09 Å. From it, that site's other neighbours are 2 Pt at 3.07 and 3.27 Å. One H lies 0.06 Å outwards and 0.39 Å sideways from a site of Se, with 1 C at 1.10 Å. One H lies 1.09 Å outwards and 1.34 Å sideways from a site of Se, with 1 C at 1.09 Å. One H lies 0.95 Å outwards and 1.11 Å sideways from a site of Se, with 1 C at 1.09 Å.", "largest_moments_μB": ["Se 0.38", "Pt 0.37"], "Bader_charges_e": ["C -0.12", "H -0.05", "H +0.01", "H +0.02"], "one_electron_levels_in_the_gap_eV": {"HSE06": ["0.47: up, filled, 64% on Se, 32% on Pt", "1.35: up, empty, 54% on Se, 38% on Pt, 7% on H", "1.33: down, empty, 53% on Se, 37% on Pt, 7% on H", "1.85: down, empty, 56% on Se, 41% on Pt"], "r²SCAN+rVV10 with spin–orbit coupling": ["0.43: filled", "0.72: empty", "0.85: empty", "1.13: empty"]}, "nearest_atoms": ["C -0.18 0.10 1.78", "H 0.80 -0.28 1.43", "H 0.01 0.91 2.48", "H -0.63 -0.74 2.32", "Pt -1.45 0.75 0.25", "Pt 2.30 0.72 0.07", "Pt 0.44 -2.55 -0.03", "Se -1.49 2.94 1.42", "Se -3.34 -0.35 1.40", "Se -1.37 -3.58 1.29", "Se 2.26 2.83 1.40", "Se -1.39 -1.33 -1.11", "Se 0.38 1.74 -1.11", "Se 2.26 -1.39 -1.25", "Se 4.12 -0.40 1.35", "Se 2.27 -3.60 1.26", "Pt 0.40 3.91 0.10"], "next_states_found": [{"higher_by_eV": {"HSE06": 0.02}, "net_spin_μB": 1, "structure": "One C lies 0.55 Å outwards and 0.88 Å sideways from a site of Se, with 3 H at 1.09 Å and 1 Pt at 2.10 Å. From it, that site's other neighbours are 2 Pt at 3.32 and 3.36 Å. One H lies 0.61 Å outwards and 0.94 Å sideways from a site of Se, with 1 C at 1.09 Å. One H lies 1.44 Å beyond the sheet's outer plane of atoms, leaning from its nearest atom, with 1 C at 1.09 Å. One H lies 0.59 Å outwards and 0.90 Å sideways from a site of Se, with 1 C at 1.09 Å."}]}, {"charge": -1, "method": "HSE06", "net_spin_μB": 0, "structure": "One C lies 0.57 Å outwards and 0.92 Å sideways from a site of Se, with 3 H at 1.09 Å and 1 Pt at 2.09 Å. From it, that site's other neighbours are 2 Pt at 3.38 Å. One H lies 0.60 Å outwards and 0.95 Å sideways from a site of Se, with 1 C at 1.09 Å. One H lies 1.45 Å beyond the sheet's outer plane of atoms, leaning from its nearest atom, with 1 C at 1.09 Å. One H lies 0.58 Å outwards and 0.91 Å sideways from a site of Se, with 1 C at 1.09 Å.", "largest_moments_μB": ["Pt -0.37", "Pt 0.37", "Se 0.37", "Se -0.37"], "Bader_charges_e": ["C -0.13", "H -0.00", "H -0.01", "H -0.00"], "one_electron_levels_in_the_gap_eV": {"HSE06": ["0.52: up, filled, 64% on Se, 32% on Pt", "1.88: up, empty, 55% on Se, 42% on Pt", "0.52: down, filled, 64% on Se, 32% on Pt", "1.88: down, empty, 55% on Se, 42% on Pt"], "r²SCAN+rVV10 with spin–orbit coupling": ["0.47: filled", "0.55: filled", "1.24: empty", "1.30: empty"]}, "charge_correction_eV": 0.74, "nearest_atoms": ["C 0.00 -0.16 1.97", "H -0.90 0.46 1.99", "H 0.02 -0.79 2.87", "H 0.87 0.49 1.97", "Pt 0.00 -1.45 0.33", "Pt -1.87 1.86 0.02", "Pt 1.88 1.86 0.02", "Se -3.69 0.80 1.34", "Se 3.70 0.80 1.35", "Se 1.92 -2.55 1.45", "Se -1.91 -2.55 1.45", "Se 1.75 -0.34 -1.05", "Se -1.74 -0.34 -1.05", "Se 0.00 2.85 -1.23", "Se 1.86 3.99 1.28", "Se -1.85 3.99 1.28", "Pt -3.68 -1.38 0.11", "Pt 3.69 -1.38 0.11"], "next_states_found": [{"higher_by_eV": {"HSE06": 0.03}, "net_spin_μB": 2, "structure": "One C lies 0.47 Å outwards and 0.81 Å sideways from a site of Se, with 3 H at 1.09 Å and 1 Pt at 2.09 Å. From it, that site's other neighbours are 2 Pt at 3.26 Å. One H lies 0.13 Å outwards and 0.22 Å sideways from a site of Se, with 1 C at 1.09 Å. One H lies 1.11 Å outwards and 1.31 Å sideways from a site of Se, with 1 C at 1.09 Å. One H lies 1.07 Å outwards and 1.30 Å sideways from a site of Se, with 1 C at 1.09 Å."}, {"higher_by_eV": {"HSE06": 0.29}, "net_spin_μB": 0, "structure": "One C lies 0.61 Å outwards and 0.97 Å sideways from a site of Se, with 3 H at 1.09 Å and 1 Pt at 2.09 Å. From it, that site's other neighbours are 2 Pt at 3.44 Å. One H lies 0.63 Å outwards and 0.94 Å sideways from a site of Se, with 1 C at 1.09 Å. One H lies 0.64 Å outwards and 0.95 Å sideways from a site of Se, with 1 C at 1.09 Å. One H lies 1.48 Å beyond the sheet's outer plane of atoms, leaning from its nearest atom, with 1 C at 1.09 Å."}]}], "lowest_neutral_shapes_of_the_search": [{"method": "r²SCAN+rVV10, roughly, in the small cell", "above_the_lowest_eV": 0.0, "net_spin_μB": 1, "structure": "One C lies 0.41 Å outwards and 0.75 Å sideways from a site of Se, with 3 H at 1.09 Å and 1 Pt at 2.10 Å. From it, that site's other neighbours are 2 Pt at 3.15 and 3.25 Å. One H lies 0.09 Å outwards and 0.36 Å sideways from a site of Se, with 1 C at 1.10 Å. One H lies 0.93 Å outwards and 1.18 Å sideways from a site of Se, with 1 C at 1.09 Å. One H lies 1.12 Å outwards and 1.31 Å sideways from a site of Se, with 1 C at 1.09 Å."}, {"method": "r²SCAN+rVV10, roughly, in the small cell", "above_the_lowest_eV": 0.0, "net_spin_μB": 1, "structure": "One C lies 0.52 Å outwards and 0.86 Å sideways from a site of Se, with 3 H at 1.09 Å and 1 Pt at 2.11 Å. From it, that site's other neighbours are 2 Pt at 3.31 Å. One H lies 0.54 Å outwards and 0.88 Å sideways from a site of Se, with 1 C at 1.09 Å. One H lies 1.43 Å beyond the sheet's outer plane of atoms, leaning from its nearest atom, with 1 C at 1.09 Å. One H lies 0.57 Å outwards and 0.95 Å sideways from a site of Se, with 1 C at 1.09 Å."}, {"method": "r²SCAN+rVV10, roughly, in the small cell", "above_the_lowest_eV": 0.01, "net_spin_μB": 1, "structure": "One C lies 0.45 Å outwards and 0.78 Å sideways from a site of Se, with 3 H at 1.09 Å and 1 Pt at 2.11 Å. From it, that site's other neighbours are 2 Pt at 3.22 and 3.27 Å. One H lies 0.21 Å outwards and 0.48 Å sideways from a site of Se, with 1 C at 1.10 Å. One H lies 0.82 Å outwards and 1.18 Å sideways from a site of Se, with 1 C at 1.09 Å. One H lies 1.26 Å outwards and 1.35 Å sideways from a site of Se, with 1 C at 1.09 Å."}], "run_times": ["r²SCAN+rVV10 single point in our DFT code (36 atoms): 16 s on 4 vCPUs (AMD EPYC).", "r²SCAN+rVV10 rough relaxations of the search, up to eight in turn, in our DFT code, 16 runs (39 atoms): 97 to 1,819 s each on 4 vCPUs (AMD EPYC 9755).", "relaxations with a learned potential, and not DFT (39 atoms): 10 s on one shared H100.", "r²SCAN+rVV10 single point in our DFT code, 6 runs (75 to 78 atoms): 33 to 204 s each on 16 vCPUs (AMD EPYC, AMD EPYC 9755).", "r²SCAN+rVV10 relaxation in our DFT code, 15 runs (78 atoms): 140 to 873 s each on 16 vCPUs (AMD EPYC 9755, Intel Xeon 6975P-C).", "HSE06 single point in our DFT code (75 atoms): 195 s on 16 vCPUs (AMD EPYC).", "HSE06 relaxation in our DFT code, 12 runs (78 atoms): 15 to 41 s each on one H100.", "HSE06 search for a lower electronic state in our DFT code, 6 runs (78 atoms): 33 to 58 s each on one H100.", "r²SCAN+rVV10 search for a lower electronic state in our DFT code, 6 runs (78 atoms): 408 to 1,572 s each on 16 vCPUs (AMD EPYC 9755).", "screened hybrid single point in our DFT code (75 atoms): 23 s on one H200.", "screened hybrid single point with a search for a lower electronic state in our DFT code, 4 runs (78 atoms): 42 to 95 s each on one H100.", "rev-vdW-DF2 single point in our DFT code (75 atoms): 33 s on 16 vCPUs (AMD EPYC).", "rev-vdW-DF2 relaxation with a search for a lower electronic state in our DFT code, 4 runs (78 atoms): 163 to 560 s each on 16 vCPUs (AMD EPYC 9755).", "r²SCAN+rVV10 spin–orbit single point in our DFT code (75 atoms): 12 s on one H100.", "r²SCAN+rVV10 spin–orbit single point with a search for a lower electronic state in our DFT code, 4 runs (78 atoms): 21 to 46 s each on one H100."]}